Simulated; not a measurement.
{"formula": "CaBiS2F", "space_group": "P4/nmm", "property": "spin–orbit splittings at the band edges", "method": {"name": "r²SCAN with spin–orbit coupling", "program": "dft", "known_error": "In our tests on 11 semiconductors with no atom heavier than tellurium, r²SCAN's split-off energies were typically 5% under the measured ones (in Carrier and Wei, arXiv:cond-mat/0403409), while its gaps are usually too narrow, and its spin splittings have had only one test against measurement (Sakano et al., arXiv:1205.3005)."}, "notes": ["The bands, and so the gap, were made self-consistent with spin–orbit coupling, with no atom moved.", "The crystal has an inversion, which with time reversal keeps every level twofold, so no band's spins are split.", "Coordinates of k are in the reciprocal axes of the conventional cell.", "The remaining notes are on the crystal's structure and ground state.", "The ground state's two gaps alone don't show whether spin–orbit coupling has inverted the bands.", "Without spin–orbit coupling, the gap in r²SCAN+rVV10 of a compound of Pb, Bi or Po can be far wider than the real one, as it is in PbTe and Bi₂Te₃.", "With spin–orbit coupling a gap in r²SCAN+rVV10 is usually too narrow, unless the bands are inverted, so it needn't be nearer the real one than the gap without."], "caution": "Some of these results are doubtful; see the notes after them.", "values": {"r²SCAN_gap_without_the_coupling_eV": 0.93, "r²SCAN_gap_with_the_coupling_eV": 0.39, "valence_top_at": "near k = (0.47, 0, 0)", "conduction_bottom_at": "near k = (0.47, 0, 0)", "valence_spin_splitting_meV": 0, "valence_spin_splitting_coefficient_α_eV_Å": 0, "conduction_spin_splitting_meV": 0, "conduction_spin_splitting_coefficient_α_eV_Å": 0}, "structure": {"origin_choice": 2, "cell": {"a": 3.93, "c": 13.745}, "sites": [["Ca", "2c", 0.25, 0.25, 0.0945], ["Bi", "2c", 0.25, 0.25, 0.6371], ["S", "2c", 0.25, 0.25, 0.3905], ["S", "2c", 0.25, 0.25, 0.8187], ["F", "2a", 0.75, 0.25, 0]], "relaxed_in": "r²SCAN+rVV10", "starting_structure": "a calculated one from the Alexandria database"}, "ground_state": {"method": "r²SCAN+rVV10", "program": "dft", "energy_above_hull_meV_per_atom": 26, "magnetic_order": "none"}, "notes_on_the_results": {"notes": ["In so narrow a gap the coupling may have inverted the bands, which this calculation doesn't check.", "Without the coupling, neither edge is a threefold level that lies clear of the other bands, so no split-off energy is given."]}, "run_times": {"this_property": ["r²SCAN single point, 2 runs (10 atoms): 9 s (50 k-points) and 11 s (196 k-points) on 4 vCPUs (AMD EPYC).", "r²SCAN single point with band energies, 5 runs (10 atoms, 50 k-points): from 8 s (bands at 4 k-points) to 12 s (bands at 41 k-points) on 4 vCPUs (AMD EPYC), summing to 46 s.", "r²SCAN+SOC single point with band energies (10 atoms, 50 k-points, with a search for the band edges over many further k-points): 14 s on 16 vCPUs (AMD EPYC).", "Together these used 8.1 vCPU-minutes."]}}